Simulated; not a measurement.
{"formula": "In2Bi", "space_group": "I4/mmm", "property": "Bader charges", "method": {"name": "r²SCAN+rVV10, with Bader's analysis of the density", "program": "our DFT code", "known_error": "In our tests on over 100 crystals, our DFT code's and VASP's mean charges of an element differed by 0.01 e in the median, and by about 0.3 e at most, in perchlorates, where our DFT code's match a calculation with all the electrons."}, "notes": ["A Bader charge is not an oxidation state: in a salt it's usually smaller, and in an alloy it also counts how the atoms share the space.", "Our own script averages the atoms' charges, and gives any maximum of the density on a bond between two like atoms of a non-metal or metalloid to those atoms.", "Electrons between the atoms, as in an electride, count as an atom's unless the density has a maximum there.", "The values leave out spin–orbit coupling."], "caution": "The crystal's structure or ground state is in some doubt; see the notes after the results.", "values": {"mean_charges_e": {"In": 0.12, "Bi": -0.24}, "mean_basin_volumes_Å3": {"In": 26.1, "Bi": 31.9}}, "structure": {"cell": {"a": 4.123, "c": 9.899}, "sites": [["In", "4e", 0, 0, 0.3353], ["Bi", "2a", 0, 0, 0]], "relaxed_in": "r²SCAN+rVV10", "starting_structure": "a calculated one from the Alexandria database"}, "ground_state": {"method": "r²SCAN+rVV10", "program": "our DFT code", "energy_above_hull_meV_per_atom": 85, "magnetic_order": "none"}, "notes_on_the_results": {"notes": ["The remaining notes are on the crystal's structure and ground state.", "Another structure of this formula, one from the Materials Project in space group P6_3/mmc, lies 36 meV per atom below the crystal."]}, "run_times": {"this_property": ["Our DFT code, r²SCAN+rVV10 single point with Bader charges (3 atoms, 3,087 k-points): 28 s on 4 vCPUs (Intel Xeon)."]}}